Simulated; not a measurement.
{"formula": "ZnFeO(BO3)", "space_group": "Pmc2_1", "property": "relaxed structure and formation energy", "method": {"name": "r²SCAN+U (U = 2.5 eV on Fe)", "program": "dft", "known_error": "On oxides and halides with a U in our tests, it missed measured formation enthalpies by 0.03 eV per atom and volumes by 1% on average. Its competing phases and elements may have used any of our builds. Put on one zero, their energies agreed within 0.13 meV per atom in nine of ten, but about one magnetic run in fifty ended in another state."}, "notes": ["A learned potential took the relaxation's first steps, and DFT finished it. No distortion of lower symmetry was looked for, except any that an order of spins or orbitals brings, so the crystal may be unstable against one.", "The hull is built from a list of measured and predicted phases of these elements, in the same method. Most of those were relaxed by a learned potential and then loosely by DFT, which in a few left the potential's cell as it was.", "The energies of the metals with a U, and of O₂, F₂ and Cl₂, each have a shift that is fitted to measured formation enthalpies.", "A label such as Zn1 counts that element's sites, in the structure's order.", "The formation energy is relative to hcp Zn, Fe's fitted energy, α-rhombohedral B and O₂'s fitted energy.", "Its gap is called direct or indirect in the zone of the magnetic cell, which is twice as large as the crystal's primitive cell and folds its bands.", "In our tests on oxides, the gap in r²SCAN with a U missed measured ones by 0.5 eV on average, and was about as often too wide as too narrow.", "r²SCAN+U can choose the wrong magnetic order, or give one to a crystal that really has none."], "values": {"formation_energy_eV_per_atom": -2.037, "energy_above_hull_meV_per_atom": 43, "band_gap_eV": 2.0, "gap_is_direct": false, "least_direct_gap_eV": 2.01, "density_g_per_cm3": 4.79, "volume_Å3_per_atom": 9.7, "magnetic_order": "antiferromagnetic", "kind_of_order_is_decided_in_this_method": true, "net_moment_μB_per_formula_unit": 0.0, "dimensions_of_bonding": 3, "is_polar": true, "nearest_neighbours_Å": {"B–O": 1.35, "Fe–O": 1.89, "Zn–O": 2.01}, "neighbours": {"Zn1 and Zn2": "6 O at 2.01 to 2.22 Å [ZnO₆ octahedron, uneven bonds, angles 80 to 102°]", "Fe1 and Fe2": "6 O at 1.89 to 2.19 Å [FeO₆ octahedron, uneven bonds, angles 80 to 107°]", "B1 and B2": "3 O at 1.35 to 1.40 Å", "O1": "2 Fe at 1.94 Å and 2 Zn at 2.01 and 2.03 Å", "O2 and O4": "1 B at 1.36 to 1.39 Å, 1 Zn at 2.09 to 2.13 Å and 2 Fe at 2.16 to 2.19 Å", "O3": "1 B at 1.38 Å and 2 Fe at 2.00 Å", "O5 and O7": "1 B at 1.39 to 1.40 Å, 1 Fe at 2.05 to 2.09 Å and 2 Zn at 2.16 to 2.22 Å", "O6": "1 B at 1.35 Å and 2 Zn at 2.01 Å", "O8": "2 Fe at 1.89 and 1.99 Å and 2 Zn at 2.11 Å"}, "shortest_distances_of_other_pairs_Å": {"Zn–Fe": 2.97, "Zn–Zn": 3.13, "Fe–Fe": 3.13}, "lowest_mixture_of_other_formulas": [{"formula": "Zn4B6O13", "space_group": "I-43m", "share_of_atoms": 0.548, "formation_energy_eV_per_atom": -2.392, "structure_is_from": "the Materials Project"}, {"formula": "ZnFe2O4", "space_group": "Fd-3m", "share_of_atoms": 0.333, "formation_energy_eV_per_atom": -1.705, "structure_is_from": "the Materials Project"}, {"formula": "Fe2O3", "space_group": "R-3c", "share_of_atoms": 0.119, "formation_energy_eV_per_atom": -1.703, "structure_is_from": "the Materials Project"}], "energy_above_that_mixture_meV_per_atom": 43}, "structure": {"cell": {"a": 3.133, "b": 9.369, "c": 9.255}, "sites": [["Zn", "2a", 0, 0.0572, 0], ["Zn", "2a", 0, 0.316, 0.484], ["Fe", "2b", 0.5, 0.1767, 0.717], ["Fe", "2b", 0.5, 0.4448, 0.2049], ["B", "2a", 0, 0.3733, 0.9355], ["B", "2b", 0.5, 0.1301, 0.2621], ["O", "2a", 0, 0.1324, 0.6008], ["O", "2a", 0, 0.2437, 0.8686], ["O", "2a", 0, 0.3841, 0.0845], ["O", "2a", 0, 0.4995, 0.8561], ["O", "2b", 0.5, 0.0036, 0.3414], ["O", "2b", 0.5, 0.1272, 0.1164], ["O", "2b", 0.5, 0.2619, 0.3333], ["O", "2b", 0.5, 0.3692, 0.6265]], "relaxed_in": "r²SCAN+U (U = 2.5 eV on Fe)", "before_relaxation": {"source": "a calculated one from the Alexandria database", "space_group": "Pmc2_1", "cell": {"a": 3.171, "b": 9.474, "c": 9.38}, "sites": [["Zn", "2a", 0, 0.0551, 0], ["Zn", "2a", 0, 0.316, 0.4841], ["Fe", "2b", 0.5, 0.178, 0.7196], ["Fe", "2b", 0.5, 0.4438, 0.204], ["B", "2a", 0, 0.3739, 0.9332], ["B", "2b", 0.5, 0.1303, 0.2593], ["O", "2a", 0, 0.1327, 0.6005], ["O", "2a", 0, 0.2441, 0.8666], ["O", "2a", 0, 0.3849, 0.0806], ["O", "2a", 0, 0.4991, 0.8529], ["O", "2b", 0.5, 0.0043, 0.3383], ["O", "2b", 0.5, 0.1282, 0.1145], ["O", "2b", 0.5, 0.2621, 0.3295], ["O", "2b", 0.5, 0.3698, 0.6237]]}}, "notes_on_the_results": {"notes": ["Through its 6 O, Zn1 shares edges with 2 Zn and 2 Fe, and corners with 1 Zn (Zn–O–Zn 120°), 2 Fe and 5 B. Through its 6 O, Zn2 shares edges with 2 Zn and 4 Fe, and corners with 1 Zn (Zn–O–Zn 120°), 2 Fe and 3 B. Through its 6 O, Fe1 shares edges with 4 Zn and 2 Fe, and corners with 2 Zn, 1 Fe (Fe–O–Fe 133°) and 3 B. Through its 6 O, Fe2 shares edges with 2 Zn and 2 Fe, and corners with 2 Zn, 1 Fe (Fe–O–Fe 133°) and 5 B. Through its 3 O, B1 shares corners with 2 Zn and 6 Fe. Through its 3 O, B2 shares corners with 6 Zn and 2 Fe.", "No other structure of this formula was found to lie lower.", "Occupations of the d shells' natural orbitals, out of 1 for each spin, with U = 2.5 eV on Fe: Fe1, majority 1.00 × 3, 0.99 × 2 and minority 0.28, 0.24, 0.10, 0.09, 0.07; Fe2, majority 1.00 × 3, 0.99 × 2 and minority 0.28, 0.20, 0.12, 0.11, 0.05."]}, "run_times": {"relaxation_and_ground_state": ["The learned potential PET-OMat, first guess at the structure, which DFT may not use (28 atoms): 12 s on 4 vCPUs (Intel Xeon).", "r²SCAN+U single point, 10 runs (28 atoms): from 16 s (32 k-points, light settings) to 35 s (32 k-points, spin-polarised) on 4 vCPUs (AMD EPYC), summing to 4.6 min.", "r²SCAN+U single point, 14 runs (spin-polarised): from 11 s (56 atoms, 16 k-points, light settings) to 34 s (56 atoms, 72 k-points) on 16 vCPUs (AMD EPYC), summing to 3.9 min.", "r²SCAN+U relaxation, 2 runs (spin-polarised, 6 steps): 21 s (28 atoms, 32 k-points) and 26 s (56 atoms, 16 k-points) on 16 vCPUs (AMD EPYC).", "r²SCAN+U single point with band energies, 3 runs (56 atoms, 72 k-points, spin-polarised): from 41 s (bands at 7 k-points) to 98 s (bands at 57 k-points) on 16 vCPUs (AMD EPYC), summing to 3.3 min.", "Together these used 2.4 vCPU-hours."]}}